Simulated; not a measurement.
{"formula": "K7SrY2B15O30", "space_group": "R32", "property": "spin–orbit splittings at the band edges", "method": {"name": "r²SCAN with spin–orbit coupling", "program": "dft", "known_error": "In our tests on 11 semiconductors with no atom heavier than tellurium, r²SCAN's split-off energies were typically 5% under the measured ones (in Carrier and Wei, arXiv:cond-mat/0403409), while its gaps are usually too narrow, and its spin splittings have had only one test against measurement (Sakano et al., arXiv:1205.3005)."}, "notes": ["The bands, and so the gap, were made self-consistent with spin–orbit coupling, with no atom moved.", "Coordinates of k are in the reciprocal axes of the conventional cell.", "The remaining notes are on the crystal's structure and ground state.", "The gap in r²SCAN is typically 20 to 30% too narrow, by our tests."], "structure": {"cell": {"a": 13.114, "c": 15.404}, "sites": [["K", "3a", 0, 0, 0], ["K", "9d", 0.4875, 0, 0], ["K", "9e", 0.4641, 0, 0.5], ["Sr", "3b", 0, 0, 0.5], ["Y", "6c", 0, 0, 0.2735], ["B", "9d", 0.7473, 0, 0], ["B", "18f", 0.0799, 0.548, 0.2821], ["B", "18f", 0.0987, 0.871, 0.1326], ["O", "18f", 0.0035, 0.8148, 0.0776], ["O", "18f", 0.0062, 0.476, 0.2155], ["O", "18f", 0.0369, 0.5985, 0.3391], ["O", "18f", 0.0429, 0.1442, 0.6223], ["O", "18f", 0.0609, 0.1639, 0.1983]], "relaxed_in": "r²SCAN", "starting_structure": "a measured one from the Crystallography Open Database"}, "values": {"r²SCAN_gap_without_the_coupling_eV": 5.06, "r²SCAN_gap_with_the_coupling_eV": 5.06, "valence_top_at": "zone-boundary point k = (0.5, 0.5, 0)", "conduction_bottom_at": "Γ", "valence_spin_splitting_meV": 0, "valence_spin_splitting_coefficient_α_eV_Å": "under 0.05", "conduction_spin_splitting_meV": 0, "conduction_spin_splitting_coefficient_α_eV_Å": "under 0.05"}, "ground_state": {"method": "r²SCAN", "program": "dft", "energy_above_hull_meV_per_atom": 1, "magnetic_order": "none"}, "notes_on_the_results": {"notes": ["Without the coupling, neither edge is a threefold level that lies clear of the other bands, so no split-off energy is given.", "Spins at the valence edge: the band's two branches lie within 1 meV of each other. Near the zone-boundary point k = (0.5, 0.5, 0) they have no splitting that is linear in k, or one with a coefficient under 0.05 eV Å. The fit gives about 0.007, which is too small to be resolved here.", "Spins at the conduction edge: the band's two branches lie within 1 meV of each other. Near Γ they have no splitting that is linear in k, or one with a coefficient under 0.05 eV Å."]}, "run_times": {"this_property": ["r²SCAN+SOC single point with band energies (55 atoms, 3×3×3 k-mesh, with a search for the band edges over many further k-points): 3.1 min on 16 vCPUs (AMD EPYC)."]}}